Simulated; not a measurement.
{"formula": "TlSb4F13", "space_group": "I-4", "property": "band gap under pressure", "method": {"name": "r²SCAN, from cells of slightly less and more volume with the shape and atoms relaxed, at 0 K", "program": "dft", "known_error": "In our tests of r²SCAN on nine mostly stiff crystals without moments, the gap's dE/d ln V was on average 1.0 eV from the measured one and its dE/dP 7 meV per GPa, though a soft crystal's error per GPa can be many times that."}, "notes": ["The slopes leave out spin–orbit coupling, which can change them.", "The remaining notes are on the crystal's structure and ground state.", "Without spin–orbit coupling, the gap in r²SCAN of a halide of Tl or Pb is typically about 10% too narrow."], "caution": "Some of these results are doubtful; see the notes after them.", "values": {"gap_slope_with_pressure_meV_per_GPa": -47.2, "gap_slope_with_log_volume_eV": 1.02, "least_direct_gap_slope_with_log_volume_eV": 0.88, "hydrostatic_bulk_modulus_GPa": 21.5}, "structure": {"cell": {"a": 9.559, "c": 6.564}, "sites": [["Tl", "2a", 0, 0, 0], ["Sb", "8g", 0.0218, 0.3003, 0.4958], ["F", "2c", 0, 0.5, 0.25], ["F", "8g", 0.0736, 0.8489, 0.6542], ["F", "8g", 0.0813, 0.3676, 0.904], ["F", "8g", 0.0993, 0.7653, 0.2774]], "relaxed_in": "r²SCAN", "starting_structure": "a measured one from the Crystallography Open Database"}, "ground_state": {"method": "r²SCAN", "program": "dft", "energy_above_hull_meV_per_atom": 0, "band_gap_eV": 5.2, "band_gap_with_spin_orbit_eV": 5.11, "magnetic_order": "none"}, "notes_on_the_results": {"notes": ["With 2% less and more volume (steps of 0.02 in ln V), and the shape and atoms relaxed, the pressure changes by +0.46 and −0.40 GPa, which is a bulk modulus of 21.5 GPa. Each 1% of volume changes a by 0.44% and c by 0.13%.", "The r²SCAN gap changes by −20 meV when squeezed and by +21 meV when stretched, so dE/d ln V is 1.02 eV and dE/dP is −47.2 meV per GPa.", "The least direct gap changes by −18 meV when squeezed and by +17 meV when stretched, so its dE/d ln V is 0.88 eV and its dE/dP is −41.1 meV per GPa.", "A slope of under 1 eV in the volume is within the method's error, so even its sign is unsure."]}, "run_times": {"this_property": ["r²SCAN relaxation in a fixed cell, 5 runs (18 atoms, 160 k-points): from 13 s (1 step) to 37 s (6 steps) on 16 vCPUs (AMD EPYC), summing to 2.0 min.", "r²SCAN single point with band energies, 3 runs (18 atoms, 32 k-points, bands at 38 k-points): 9 to 12 s each on 16 vCPUs (AMD EPYC), summing to 32 s.", "Together these used 41 vCPU-minutes."]}}